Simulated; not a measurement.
{"formula": "Ce4MoO10", "space_group": "R-3m", "property": "magnetic ordering temperature, exchange couplings and magnons", "method": {"name": "r²SCAN+U (U = 1 eV on Ce and 2.7 eV on Mo) fit to collinear orders' energies, with a classical Monte Carlo", "program": "The DFT code and UppASD 6.0.2", "known_error": "On oxides and fluorides with a U it was mostly too low, and came within a quarter of the measured ordering temperature for 7 of 9 in our first test but only 1 of 11 in a second, where it gave 0.1 to 2 times the measured one, and it was far too high for a ferromagnetic iodide."}, "notes": ["These values belong to the calculated collinear order, which may well not be the real one, and another order would have others.", "The couplings are from the energies of collinear orders, with the relaxed crystal held. 6 runs were made, in cells of up to 30 atoms. The k-meshes have 24 to 49 points.", "The Curie–Weiss temperature is much rougher than an ordering temperature, and can have the wrong sign where couplings compete.", "A coupling's neighbours are the number of such pairs that an atom of its first site has, on average.", "With the same couplings, quantum spins S would have mean-field and Curie–Weiss temperatures (S + 1)/S times as large as these classical ones.", "With a U the couplings and magnons may still be too strong. Classical spins order too low, which can hide that in the temperature.", "The remaining notes are on the crystal's structure and ground state.", "The gap in r²SCAN+U may be too narrow, but a U on Mo or W can also open a gap in a crystal that is really a metal.", "r²SCAN+U can choose the wrong magnetic order, or give one to a crystal that really has none."], "caution": "Some of these results are doubtful; see the notes after them.", "values": {"curie_temperature_K": 18, "mean_field_temperature_K": 38, "curie_weiss_temperature_K": 38, "model_keeps_the_order": true, "magnon_bandwidth_meV": 15, "mean_spins_with_what_they_induce_μB": {"Mo": 2.0}, "chief_couplings": [{"pair": "Mo–Mo", "distance_Å": 3.77, "neighbours": 6, "J_meV": 1.62}]}, "structure": {"cell": {"a": 3.775, "c": 46.394}, "sites": [["Ce", "6c", 0, 0, 0.2013], ["Ce", "6c", 0, 0, 0.3961], ["Mo", "3a", 0, 0, 0], ["O", "6c", 0, 0, 0.0449], ["O", "6c", 0, 0, 0.1495], ["O", "6c", 0, 0, 0.2532], ["O", "6c", 0, 0, 0.3455], ["O", "6c", 0, 0, 0.448]], "relaxed_in": "r²SCAN+U (U = 1 eV on Ce and 2.7 eV on Mo)", "starting_structure": "a calculated one from the Alexandria database"}, "ground_state": {"method": "r²SCAN+U", "program": "dft", "energy_above_hull_meV_per_atom": 47, "magnetic_order": "ferromagnetic", "kind_of_order_is_decided_in_this_method": false}, "notes_on_the_results": {"notes": ["They are fitted to E = −Σ J e·e over pairs of unit vectors, so a positive J favours parallel spins. There are 2 couplings, out to 15.6 Å, which take in those of longer bonds. Of the couplings, 1 is too small to tell from none, and taken as none. The fit has no separate term for 2 bonds within that reach, the shortest at 6.54 Å, so their couplings are either missing or taken in by others. The model lacks a coupling between spins two steps apart along a row of neighbours, at 7.5 Å, which no order in a merely doubled cell can show. The fit misses the energies by 0.01 meV per spin, where those energies span 6.5 meV per spin.", "All of one atom's couplings add up to: Mo +9.71 meV.", "In the model this order is stable against every small turn, so no spiral, canting or other order lies lower. But the coupling that the model lacks, two steps along a row, can turn such an order into a spiral, and usually lowers the ordering temperature. So a spiral isn't ruled out for the crystal.", "In one direction its order has next to no stiffness, since its layers or chains are hardly coupled or since couplings cancel, and a lone layer or chain of such spins never quite orders. So the Monte Carlo's figure is only an estimate: the temperature at which the order spreads across the finite sample that was simulated, or across one of its layers. Whether and where the real crystal orders would depend on its anisotropy and on quantum fluctuations, which are left out.", "The magnons are from linear spin-wave theory without anisotropy, and some spins twist almost freely, at least in one direction, so no stiffness is given for the long waves.", "The remaining notes are on the crystal's structure and ground state.", "The magnetic order is undecided, since the lowest states are too close to rank with confidence.", "A U works against bonds between atoms of Mo or W, and favours moments in their place. In this crystal, atoms of Mo or W have moments, and their polyhedra share edges or faces. Not all such neighbours really bond. But if these do, their moments, their couplings and the gap may be false, and a form with shorter bonds may be more stable. An oxide may also seem much more stable than it is: of 36 with such moments, the U lowered the energy above the hull in 28, and by over 100 meV per atom in 11."]}, "run_times": {"this_property": ["r²SCAN+U single point, 6 runs (30 atoms, spin-polarised): from 91 s (49 k-points) to 2.2 min (36 k-points) on 16 vCPUs (Intel Xeon), summing to 11 min.", "UppASD, classical Heisenberg Monte Carlo temperature scan with the model's ground state and spin waves (1 spin and 3 couplings per cell, supercells of some thousands of spins): 28 s on 16 vCPUs (Intel Xeon).", "Together these used 3.0 vCPU-hours."]}}